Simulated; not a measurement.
{"formula": "ThPuO4", "space_group": "R-3m", "property": "electric field gradients and quadrupole couplings", "method": {"name": "r²SCAN+U (U = 1 eV on Pu)", "program": "dft", "known_error": "In our tests on 74 crystals, none a known magnet or with a U, 83 quadrupole couplings lay typically 10% from the measured ones, but small ones can be far off, and in four salts with nearly degenerate d orbitals Fe's Mössbauer splittings were mostly 1.6 to 3 times too large."}, "notes": ["The gradients are for atoms at rest. Vzz is the tensor's principal value of largest size. A coupling is the size of eQVzz/h, for the isotope's tabulated quadrupole moment Q (Stone, IAEA, INDC(NDS)-0833, 2021). A site's number counts its element's sites in the structure's order.", "Spin–orbit coupling is left out, which can move the gradients at and beside Th and Pu. In our tests it moved some heavy elements' by next to nothing, and Bi's in Bi₂Se₃ by over half.", "We haven't compared a gradient at Th with measurement, so the known error doesn't cover it.", "The gradients are those of the magnetic state, whose order, uneven filling of the orbitals or slight distortion can give a site a gradient or an asymmetry that the structure's symmetry forbids. Where it makes a site's atoms differ, the largest is given. An NQR line leaves out the hyperfine field of that order, which would split it.", "The remaining notes are on the crystal's structure and ground state.", "r²SCAN+U can choose the wrong magnetic order, or give one to a crystal that really has none."], "caution": "The crystal's structure or ground state is in some doubt; see the notes after the results.", "values": {"sites": {"Th": {"Vzz_1e21_V_per_m2": 6.13, "asymmetry": 0.0, "isotope": "229Th", "quadrupole_coupling_size_MHz": 461, "highest_NQR_line_MHz": 138}, "Pu": {"Vzz_1e21_V_per_m2": null}, "O1": {"Vzz_1e21_V_per_m2": -1.04, "asymmetry": 0.0, "Vzz_axis": "along c (towards a neighbouring Th)", "isotope": "17O", "quadrupole_coupling_size_MHz": 0.646, "highest_NQR_line_MHz": 0.194}, "O2": {"Vzz_1e21_V_per_m2": 0.23, "asymmetry": 0.0, "Vzz_axis": "along c (towards a neighbouring Pu)", "isotope": "17O", "quadrupole_coupling_size_MHz": 0.143, "highest_NQR_line_MHz": 0.043}}}, "structure": {"cell": {"a": 3.891, "c": 19.128}, "sites": [["Th", "3a", 0, 0, 0], ["Pu", "3b", 0, 0, 0.5], ["O", "6c", 0, 0, 0.1279], ["O", "6c", 0, 0, 0.3765]], "relaxed_in": "r²SCAN+U (U = 1 eV on Pu)", "starting_structure": "a calculated one from the Alexandria database"}, "ground_state": {"method": "r²SCAN+U", "program": "dft", "energy_above_hull_meV_per_atom": 12, "magnetic_order": "ferromagnetic", "kind_of_order_is_decided_in_this_method": false}, "notes_on_the_results": {"notes": ["In 10²¹ V/m², Vzz comes out as +5.86 (asymmetry 0.00) at Pu. That isn't given as a value, since the f shell may be partly filled, and this calculation can't be relied on for which of its orbitals are filled.", "By Löwdin's projections, O1's p orbital along the axis of Vzz holds 1.62 electrons, and the two across it 1.61 each on average; O2's p orbital along the axis of Vzz holds 1.63 electrons, and the two across it 1.62 each on average. These counts move charge from anions to cations, so they compare only between sites with like neighbours, and to about 0.03 electron. In our tests an imbalance of under 0.2 electron followed the gradient poorly.", "The remaining notes are on the crystal's structure and ground state.", "The ground state's moments on plutonium are the spins alone, without the orbital moments that spin–orbit coupling brings. The real moments on plutonium, and their order, may be quite different, or they may vanish.", "The magnetic order is undecided, since the lowest states are too close to rank with confidence.", "The electrons with a U may settle in several states, and this is the lowest that a search found in this cell."]}, "run_times": {"this_property": ["r²SCAN+U single point with electric field gradients (6 atoms, 512 k-points, spin-polarised): 28 s on 4 vCPUs (Intel Xeon).", "r²SCAN+U single point (6 atoms, 512 k-points, spin-polarised): 62 s on 4 vCPUs (Intel Xeon).", "Together these used 6.0 vCPU-minutes."]}}